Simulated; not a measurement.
{"formula": "HfS2Br2", "space_group": "P-1", "property": "Bader charges", "method": {"name": "r²SCAN+rVV10, with Bader's analysis of the density", "program": "our DFT code", "known_error": "In our tests on over 100 crystals, our DFT code's and VASP's mean charges of an element differed by 0.01 e in the median, and by about 0.3 e at most, in perchlorates, where our DFT code's match a calculation with all the electrons."}, "notes": ["A Bader charge is not an oxidation state: in a salt it's usually smaller, and in an alloy it also counts how the atoms share the space.", "Our own script averages the atoms' charges, and gives any maximum of the density on a bond between two like atoms of a non-metal or metalloid to those atoms.", "The values leave out spin–orbit coupling.", "The remaining notes are on the crystal's structure and ground state.", "The gap in r²SCAN+rVV10 is typically 20 to 30% too narrow, by our tests."], "structure": {"cell": {"a": 6.693, "b": 6.856, "c": 7.193, "alpha": 67.36, "beta": 68.14, "gamma": 60.89}, "sites": [["Hf", "2i", 0.1382, 0.2202, 0.0016], ["S", "2i", 0.0618, 0.583, 0.6925], ["S", "2i", 0.2386, 0.4668, 0.1187], ["Br", "2i", 0.1799, 0.9835, 0.7566], ["Br", "2i", 0.4077, 0.8458, 0.243]], "relaxed_in": "r²SCAN+rVV10", "starting_structure": "a calculated one from the Open Quantum Materials Database"}, "values": {"mean_charges_e": {"Hf": 2.19, "S": -0.49, "Br": -0.6}, "mean_basin_volumes_Å3": {"Hf": 12.2, "S": 25.5, "Br": 32.7}}, "ground_state": {"method": "r²SCAN+rVV10", "program": "our DFT code", "energy_above_hull_meV_per_atom": 18, "magnetic_order": "none"}, "run_times": {"this_property": ["Our DFT code, r²SCAN+rVV10 single point with Bader charges (10 atoms, 180 k-points): 20 s on 16 vCPUs (Intel Xeon)."]}}